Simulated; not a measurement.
{"formula": "Ti4InGaN2", "space_group": "P-6m2", "property": "electric field gradients and quadrupole couplings", "method": {"name": "r²SCAN", "program": "dft", "known_error": "In our tests on 74 crystals, 83 quadrupole couplings of various elements lay typically 10% from the measured ones, and within 25% four times in five, though small ones can be far off."}, "notes": ["The gradients are for atoms at rest. Vzz is the tensor's principal value of largest size. A coupling is the size of eQVzz/h, for the isotope's tabulated quadrupole moment Q (Stone, IAEA, INDC(NDS)-0833, 2021). A site's number counts its element's sites in the structure's order.", "Spin–orbit coupling is left out, which can move the gradients at and beside In. In our tests it moved some heavy elements' by next to nothing, and Bi's in Bi₂Se₃ by over half."], "caution": "Some of these results are doubtful; see the notes after them.", "values": {"sites": {"Ti1": {"Vzz_1e21_V_per_m2": 0.73, "asymmetry": 0.0, "isotope": "49Ti", "quadrupole_coupling_size_MHz": 4.37, "highest_NQR_line_MHz": 0.937}, "Ti2": {"Vzz_1e21_V_per_m2": 1.64, "asymmetry": 0.0, "isotope": "49Ti", "quadrupole_coupling_size_MHz": 9.79, "highest_NQR_line_MHz": 2.1}, "In": {"Vzz_1e21_V_per_m2": -21.4, "asymmetry": 0.0, "isotope": "115In", "quadrupole_coupling_size_MHz": 400, "highest_NQR_line_MHz": 66.6}, "Ga": {"Vzz_1e21_V_per_m2": -14.9, "asymmetry": 0.0, "Vzz_axis": "along c", "isotope": "69Ga", "quadrupole_coupling_size_MHz": 61.4, "highest_NQR_line_MHz": 30.7}, "N": {"Vzz_1e21_V_per_m2": 0.09, "asymmetry": 0.0, "isotope": "14N", "quadrupole_coupling_size_MHz": 0.044, "highest_NQR_line_MHz": 0.033}}}, "structure": {"cell": {"a": 3.033, "c": 13.642}, "sites": [["Ti", "2g", 0, 0, 0.3426], ["Ti", "2h", "1/3", "2/3", 0.176], ["In", "1a", 0, 0, 0], ["Ga", "1d", "1/3", "2/3", 0.5], ["N", "2i", "2/3", "1/3", 0.2587]], "relaxed_in": "r²SCAN", "starting_structure": "a calculated one from the Open Quantum Materials Database"}, "ground_state": {"method": "r²SCAN", "program": "dft", "energy_above_hull_meV_per_atom": 4, "magnetic_order": "none"}, "notes_on_the_results": {"notes": ["By Löwdin's projections, Ga's p orbital along the axis of Vzz holds 1.09 electrons, and the two across it 0.67 each on average. These counts move charge from anions to cations, so they compare only between sites with like neighbours, and to about 0.03 electron. In our tests such counts followed large changes of a gradient, but not always those of about 10%.", "At Ti1, Ti2, In and N, a coarser mesh of k-points may change the gradient by up to a quarter, or by 0.04 × 10²¹ V/m² where it is small."]}, "run_times": {"this_property": ["r²SCAN single point with electric field gradients (8 atoms, 4,374 k-points): 17 s on 16 vCPUs (AMD EPYC).", "r²SCAN single point with electric field gradients (8 atoms, 2,205 k-points): 27 s on 4 vCPUs (AMD EPYC).", "r²SCAN single point (8 atoms, 1,024 k-points): 27 s on 4 vCPUs (AMD EPYC).", "Together these used 8.1 vCPU-minutes."]}}